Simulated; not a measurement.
{"formula": "NaI·H2O", "space_group": "Pmma", "property": "spin–orbit splittings at the band edges", "method": {"name": "r²SCAN with spin–orbit coupling", "program": "dft", "known_error": "In our tests on 11 semiconductors with no atom heavier than tellurium, r²SCAN's split-off energies were typically 5% under the measured ones (in Carrier and Wei, arXiv:cond-mat/0403409), while its gaps are usually too narrow, and its spin splittings have had only one test against measurement (Sakano et al., arXiv:1205.3005)."}, "notes": ["The bands, and so the gap, were made self-consistent with spin–orbit coupling, with no atom moved.", "The crystal has an inversion, which with time reversal keeps every level twofold, so no band's spins are split.", "Coordinates of k are in the reciprocal axes of the conventional cell.", "The remaining notes are on the crystal's structure and ground state.", "The gap in r²SCAN+rVV10 is typically 20 to 30% too narrow, by our tests.", "With spin–orbit coupling a gap in r²SCAN+rVV10 is usually too narrow, so it needn't be nearer the real one than the gap without."], "values": {"r²SCAN_gap_without_the_coupling_eV": 4.31, "r²SCAN_gap_with_the_coupling_eV": 4.15, "valence_top_at": "zone-boundary point k = (0, 0.5, 0)", "conduction_bottom_at": "Γ", "valence_spin_splitting_meV": 0, "valence_spin_splitting_coefficient_α_eV_Å": 0, "conduction_spin_splitting_meV": 0, "conduction_spin_splitting_coefficient_α_eV_Å": 0}, "structure": {"cell": {"a": 7.04, "b": 4.524, "c": 5.749}, "sites": [["Na", "2a", 0, 0, 0], ["O", "2e", 0.25, 0, 0.2717], ["H", "4k", 0.25, 0.1684, 0.3776], ["I", "2f", 0.25, 0.5, 0.7484]], "relaxed_in": "r²SCAN+rVV10", "starting_structure": "a calculated one, made by putting other elements into a structure from the Materials Project or the Crystallography Open Database and relaxing it with the learned potential PET-OMat"}, "ground_state": {"method": "r²SCAN+rVV10", "program": "dft", "energy_above_hull_meV_per_atom": 2, "magnetic_order": "none"}, "notes_on_the_results": {"notes": ["Without the coupling, neither edge is a threefold level that lies clear of the other bands, so no split-off energy is given."]}, "run_times": {"this_property": ["r²SCAN single point, 2 runs (10 atoms): 5 s (48 k-points) and 16 s (200 k-points) on 4 vCPUs.", "r²SCAN single point with band energies, 3 runs (10 atoms, 48 k-points): from 6 s (bands at 15 k-points) to 11 s (bands at 29 k-points) on 4 vCPUs, summing to 26 s.", "r²SCAN+SOC single point with band energies (10 atoms, 48 k-points, with a search for the band edges over many further k-points): 4 s on 16 vCPUs (AMD EPYC).", "Together these used 4.2 vCPU-minutes."]}}